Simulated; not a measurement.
{"formula": "LiBiMgO4", "space_group": "Imma", "property": "spin–orbit splittings at the band edges", "method": {"name": "r²SCAN with spin–orbit coupling", "program": "dft", "known_error": "In our tests on 11 semiconductors with no atom heavier than tellurium, r²SCAN's split-off energies were typically 5% under the measured ones (in Carrier and Wei, arXiv:cond-mat/0403409), while its gaps are usually too narrow, and its spin splittings have had only one test against measurement (Sakano et al., arXiv:1205.3005)."}, "notes": ["The bands, and so the gap, were made self-consistent with spin–orbit coupling, with no atom moved.", "The crystal has an inversion, which with time reversal keeps every level twofold, so no band's spins are split.", "Coordinates of k are in the reciprocal axes of the conventional cell.", "The remaining notes are on the crystal's structure and ground state.", "The gap in r²SCAN is typically 20 to 30% too narrow, by our tests."], "values": {"r²SCAN_gap_without_the_coupling_eV": 1.77, "r²SCAN_gap_with_the_coupling_eV": 1.8, "valence_top_at": "near k = (0, 0.17, 0.67)", "conduction_bottom_at": "Γ", "valence_spin_splitting_meV": 0, "valence_spin_splitting_coefficient_α_eV_Å": 0, "conduction_spin_splitting_meV": 0, "conduction_spin_splitting_coefficient_α_eV_Å": 0}, "structure": {"cell": {"a": 6.104, "b": 6.464, "c": 8.672}, "sites": [["Li", "4e", 0, 0.25, 0.6404], ["Bi", "4a", 0, 0, 0], ["Mg", "4c", 0.25, 0.25, 0.25], ["O", "8h", 0, 0.0265, 0.2346], ["O", "8i", 0.2353, 0.25, 0.0049]], "relaxed_in": "r²SCAN", "starting_structure": "a calculated one from the Alexandria database"}, "ground_state": {"method": "r²SCAN", "program": "dft", "energy_above_hull_meV_per_atom": 12, "magnetic_order": "none"}, "notes_on_the_results": {"notes": ["Without the coupling, neither edge is a threefold level that lies clear of the other bands, so no split-off energy is given."]}, "run_times": {"this_property": ["r²SCAN+SOC single point with band energies (14 atoms, 4×4×4 k-mesh, with a search for the band edges over many further k-points): 20 s on 16 vCPUs (Intel Xeon)."]}}